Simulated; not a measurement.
{"formula": "SrNiCuGa", "space_group": "R3m", "property": "electric field gradients and quadrupole couplings", "method": {"name": "r²SCAN", "program": "our DFT code", "known_error": "In our tests on 74 crystals, 83 quadrupole couplings of various elements lay typically 10% from the measured ones, and within 25% four times in five, though small ones can be far off."}, "notes": ["The gradients are for atoms at rest. Vzz is the tensor's principal value of largest size. A coupling is the size of eQVzz/h, for the isotope's tabulated quadrupole moment Q (Stone, IAEA, INDC(NDS)-0833, 2021).", "The gradient at Ni is less sure than the known error says. In our repeats of gradients over 0.3 × 10²¹ V/m² that passed our other checks, our DFT code's and VASP's sizes differed by over a quarter at 17 of 48 sites of Ni and 12 of 44 of Ir, against 4% of all others."], "caution": "Some of these results are doubtful; see the notes after them.", "structure": {"cell": {"a": 4.188, "c": 15.805}, "sites": [["Sr", "3a", 0, 0, 0], ["Ni", "3a", 0, 0, 0.1865], ["Cu", "3a", 0, 0, 0.8129], ["Ga", "3a", 0, 0, 0.5076]], "relaxed_in": "r²SCAN", "starting_structure": "a calculated one from the Open Quantum Materials Database"}, "values": {"sites": {"Sr": {"Vzz_1e21_V_per_m2": -8.65, "asymmetry": 0.0, "isotope": "87Sr", "quadrupole_coupling_size_MHz": 63.8, "highest_NQR_line_MHz": 10.6}, "Ni": {"Vzz_1e21_V_per_m2": 4.23, "asymmetry": 0.0, "isotope": "61Ni", "quadrupole_coupling_size_MHz": 16.6, "highest_NQR_line_MHz": 8.29}, "Cu": {"Vzz_1e21_V_per_m2": 6.99, "asymmetry": 0.0, "Vzz_axis": "along c", "isotope": "63Cu", "quadrupole_coupling_size_MHz": 37.2, "highest_NQR_line_MHz": 18.6}, "Ga": {"Vzz_1e21_V_per_m2": 12.4, "asymmetry": 0.0, "isotope": "69Ga", "quadrupole_coupling_size_MHz": 51.2, "highest_NQR_line_MHz": 25.6}}}, "ground_state": {"method": "r²SCAN", "program": "our DFT code", "energy_above_hull_meV_per_atom": 4, "magnetic_order": "none"}, "notes_on_the_results": {"notes": ["By Löwdin's projections, Cu's d orbitals hold 9.72 electrons, and dxy + dx²−y² − (dxz + dyz)/2 − dz² is −0.05, with z along the axis of Vzz. These counts move charge from anions to cations, so they compare only between sites with like neighbours, and to about 0.03 electron. A positive imbalance makes Vzz more positive, but uneven p orbitals, which aren't counted, often outweigh it.", "At Sr, Ni and Ga, a coarser mesh of k-points may change the gradient by up to a quarter, or by 0.04 × 10²¹ V/m² where it is small."]}, "run_times": {"this_property": ["Our DFT code, r²SCAN single point with electric field gradients (4 atoms, 16,000 k-points): 35 s on 16 vCPUs (AMD EPYC).", "Our DFT code, r²SCAN single point with electric field gradients (4 atoms, 5,292 k-points): 56 s on 4 vCPUs (AMD EPYC).", "Our DFT code, r²SCAN single point (4 atoms, 2,560 k-points): 39 s on 4 vCPUs (AMD EPYC).", "Together these used 16 vCPU-minutes."]}}